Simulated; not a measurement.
{"formula": "Ba2Pd4ZnSb3", "space_group": "P-4m2", "property": "electric field gradients and quadrupole couplings", "method": {"name": "r²SCAN", "program": "our DFT code", "known_error": "In our tests on 74 crystals, 83 quadrupole couplings of various elements lay typically 10% from the measured ones, and within 25% four times in five, though small ones can be far off."}, "notes": ["The gradients are for atoms at rest. Vzz is the tensor's principal value of largest size. A coupling is the size of eQVzz/h, for the isotope's tabulated quadrupole moment Q (Stone, IAEA, INDC(NDS)-0833, 2021). A site's number counts its element's sites in the structure's order.", "Spin–orbit coupling is left out, which can move the gradients at and beside Sb. In our tests it moved some heavy elements' by next to nothing, and Bi's in Bi₂Se₃ by over half."], "caution": "Some of these results are doubtful; see the notes after them.", "structure": {"cell": {"a": 4.716, "c": 10.616}, "sites": [["Ba", "2g", 0, 0.5, 0.2491], ["Pd", "1a", 0, 0, 0], ["Pd", "1b", 0.5, 0.5, 0], ["Pd", "2g", 0, 0.5, 0.6153], ["Zn", "1c", 0.5, 0.5, 0.5], ["Sb", "1d", 0, 0, 0.5], ["Sb", "2g", 0, 0.5, 0.8737]], "relaxed_in": "r²SCAN", "starting_structure": "a calculated one from the Alexandria database"}, "values": {"sites": {"Ba": {"Vzz_1e21_V_per_m2": 1.76, "asymmetry": 0.67, "isotope": "137Ba", "quadrupole_coupling_size_MHz": 10.0, "highest_NQR_line_MHz": 5.38}, "Pd1": {"Vzz_1e21_V_per_m2": 2.91, "asymmetry": 0.0, "isotope": "105Pd", "quadrupole_coupling_size_MHz": 46.4, "highest_NQR_line_MHz": 13.9}, "Pd2": {"Vzz_1e21_V_per_m2": 2.03, "asymmetry": 0.0, "isotope": "105Pd", "quadrupole_coupling_size_MHz": 32.3, "highest_NQR_line_MHz": 9.7}, "Pd3": {"Vzz_1e21_V_per_m2": 9.16, "asymmetry": 0.12, "isotope": "105Pd", "quadrupole_coupling_size_MHz": 146, "highest_NQR_line_MHz": 43.7}, "Zn": {"Vzz_1e21_V_per_m2": 4.3, "asymmetry": 0.0, "isotope": "67Zn", "quadrupole_coupling_size_MHz": 12.7, "highest_NQR_line_MHz": 3.8}, "Sb1": {"Vzz_1e21_V_per_m2": -13.0, "asymmetry": 0.0, "Vzz_axis": "along c", "isotope": "121Sb", "quadrupole_coupling_size_MHz": 170, "highest_NQR_line_MHz": 51.0}, "Sb2": {"Vzz_1e21_V_per_m2": 5.03, "asymmetry": 0.76, "Vzz_axis": "along c (towards a neighbouring Pd)", "isotope": "121Sb", "quadrupole_coupling_size_MHz": 66.1, "highest_NQR_line_MHz": 18.2}}}, "ground_state": {"method": "r²SCAN", "program": "our DFT code", "energy_above_hull_meV_per_atom": 36, "magnetic_order": "none"}, "notes_on_the_results": {"notes": ["By Löwdin's projections, Sb1's p orbital along the axis of Vzz holds 1.25 electrons, and the two across it 1.21 each on average; Sb2's p orbital along the axis of Vzz holds 1.15 electrons, and the two across it 1.19 each on average. These counts move charge from anions to cations, so they compare only between sites with like neighbours, and to about 0.03 electron. In our tests an imbalance of under 0.2 electron followed the gradient poorly.", "The gradient at Pd1, Pd2 and Pd3 is what is left of large parts that cancel. In our repeats of gradients over 0.3 × 10²¹ V/m² that passed our other checks, our DFT code's and VASP's sizes differed by over a quarter at 3 of 36 sites of Pd and 12 of 55 of Pt.", "At Ba, Pd1, Pd2, Pd3 and Zn, a coarser mesh of k-points may change the gradient by up to a quarter, or by 0.04 × 10²¹ V/m² where it is small."]}, "run_times": {"this_property": ["Our DFT code, r²SCAN single point with electric field gradients (10 atoms, 1,620 k-points): 34 s on 16 vCPUs (AMD EPYC).", "Our DFT code, r²SCAN single point with electric field gradients (10 atoms, 768 k-points): 84 s on 4 vCPUs (AMD EPYC).", "Our DFT code, r²SCAN single point (10 atoms, 384 k-points): 61 s on 4 vCPUs (AMD EPYC).", "Together these used 19 vCPU-minutes."]}}